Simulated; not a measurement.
{"film": "amorphous TiSi₂O₆", "guest": "Cd", "method": "Plane-wave PAW DFT in our DFT code, at Γ, in fixed periodic cells with one added atom of the guest. Many starts were proposed by a learned potential, and r²SCAN found every structure here, with a cutoff of 330 eV, coarse grids and a held total spin. Energies are single points at those structures, with a free spin and the program's search for lower electronic states, in r²SCAN, r²SCAN+rVV10 and PBEsol at 570 eV, and in HSE06 and DD-PBE0 at 510 eV. (The cutoffs are smooth, and the program's warnings quote their upper ends, 10% higher.) Another method may prefer another site, spin or path than r²SCAN's. DD-PBE0 is PBE0 with 1/ε∞ of exact exchange, here 0.37. A full shell with a wide gap was tested for a magnetic state only in r²SCAN. There is no spin–orbit coupling, and no thermal or zero-point term. A cell's highest filled and lowest empty Kohn–Sham levels are given where they lie at the guest, shifted for its images, which can put them outside the gap.", "cells": "The film is modelled by 5 periodic cells, with no surface, which were chosen from 8 for a low energy and a wide gap. They were quenched from the melt, with springs to keep hot anions from pairing: 3 by the learned potential NEP89, under 1 GPa, at a median of about 10 K/ps and 2 by the learned potential PET-MAD-S 1.6 at a median of about 300 K/ps. The learned potential PET-MAD-S 1.6 then annealed each briefly and kept whichever of 210 or more local disturbances lowered it, and r²SCAN+rVV10 relaxed it to zero stress. This record uses 2 of them.", "check_against_measurements": "We found no measured energy of solution or charge level to check these against. Ten ions' bonds in silica, two silicate glasses and As₂Se₃ were a mean of 3.7% from those in X-ray absorption, and mostly too long, which missed our mark of 3%. The measured ions have compensating charges nearby, which these lack, and six are in a glass of another composition.", "known_errors": "Cells scatter by a median 0.14 eV, and in 10 trials another seed's first search moved the stablest energy by a mean of 0.15 eV (each about 6% of a typical one), and at worst by 0.65 eV. In cells four times as large, 9 energies at charge +1 moved by a mean of 0.02 eV (about 1%), 16 at +2 by 0.10 eV (2%), and 10 at higher charges by 0.25 eV (5%), and at worst by 0.53 eV. About a tenth of charged sites have a potential that is centred away from the guest, and can be further off. VASP's r²SCAN, at the same structures, differed from 21 energies of solution by a mean of 0.04 eV (1.5%). A search twice as hard found a site over 0.1 eV lower for 16 of 81 charges, and ended that much higher for 3. Real films have rarer and deeper sites, and other defects, than a few small cells do, and their density may differ.", "film_alone": {"atoms_in_a_cell": {"O": 72, "Si": 24, "Ti": 12}, "density_g_per_cm3": 2.47, "r²SCAN_permittivity_at_Γ_as_a_median_of_three_cells": {"static": 5.7, "optical": 2.7}, "gap_at_Γ_eV": {"r²SCAN": 3.78, "r²SCAN+rVV10": 3.78, "PBEsol": 3.38, "HSE06": 5.08, "DD-PBE0": 7.1}}, "definitions": "An energy of solution is that of moving one atom from its own crystal (hcp Cd, relaxed in each semilocal method on a dense mesh), or from the vacuum, to the lowest site found in a cell. Any electrons go to or from the middle of that method's gap. A real contact sets another Fermi level, and each eV higher adds the charge × 1 eV, so a negative energy needn't mean that the metal dissolves. A charge is the whole cell's, and needn't be the guest's oxidation state. Its images are corrected by Kumagai and Oba's scheme. Charges from 0 to +2 were tried. A learned potential relaxed over 100 starts in a cell, in its voids and its bonds, and at each charge r²SCAN relaxed the lowest few and some others. In cell 1 r²SCAN also started from low sites found there for W, Mo and Ag. In cell 2 r²SCAN also started from low sites found there for Sn, Ag and Pd. The guest replaces no atom, so a slow reaction with the film could end lower. A charge has values only if r²SCAN leaves no loose electron, hole or spin in the film in at least half of the cells, though the film's own bonds may take up or give a pair of electrons. A level under 0 or over the gap lies in a band. Two of the film's atoms count as bonded up to 0.33 Å over their covalent radii's sum, unless both are Si, Ge, B or P and they share two or more N, O or C neighbours. A bond is listed as broken or made only if their distance also changes by over 0.5 Å, and a metal's contacts with metals, Si or Ge aren't listed.", "stablest_charge_at_mid-gap": {"r²SCAN": "+2", "r²SCAN+rVV10": "+2", "PBEsol": "+2", "HSE06": "+2", "DD-PBE0": "+2"}, "its_mean_energy_of_solution_eV": {"from_its_crystal": {"r²SCAN": -0.7, "r²SCAN+rVV10": -0.78, "PBEsol": -0.25}, "from_the_free_atom": {"r²SCAN": -1.77, "r²SCAN+rVV10": -2.11, "PBEsol": -1.44, "HSE06": -1.58, "DD-PBE0": -2.05}}, "mean_charge_levels_over_the_valence_edge_eV": {"r²SCAN": {"+2/+1": 2.59, "+1/0": 2.88}, "r²SCAN+rVV10": {"+2/+1": 2.58, "+1/0": 2.89}, "PBEsol": {"+2/0": 2.39}, "HSE06": {"+2/+1": 3.37, "+1/0": 3.56}, "DD-PBE0": {"+2/+1": 4.49, "+1/0": 4.93}}, "methods_agree_on": {"the_stablest_charge": true, "the_sign_from_its_crystal": true, "the_sign_from_the_free_atom": true}, "by_charge": {"0": {"mean_from_its_crystal_eV": {"r²SCAN": 0.99, "r²SCAN+rVV10": 0.91, "PBEsol": 1.16}, "mean_from_the_free_atom_eV": {"r²SCAN": -0.08, "r²SCAN+rVV10": -0.42, "PBEsol": -0.04, "HSE06": 0.27, "DD-PBE0": 0.27}, "r²SCAN_lowest_sites": {"cell 1": {"from_its_crystal_eV": 1.06, "film's_bonds_changed": {"made": {"Ti–O": 1}}, "neighbours_Å": "none (the nearest is O at 3.07)", "guest's_Bader_charge_e": 0.14, "cell's_moment_μB": 0, "highest_filled_level": {"over_the_film's_valence_edge_eV": 2.45, "share_on_the_guest": 0.73}, "atoms_within_3.6_Å_of_the_guest_xyz": "O 1.18 2.48 -1.37; O -1.81 -2.46 -0.74; O 2.43 -2.00 0.88; O 0.03 1.99 2.85; O 1.98 0.43 -2.84; O -1.74 -2.46 1.92; O -2.88 2.09 0.48"}, "cell 2": {"from_its_crystal_eV": 0.92, "film's_bonds_changed": "none", "neighbours_Å": "none (the nearest is O at 3.13)", "guest's_Bader_charge_e": 0.15, "cell's_moment_μB": 0, "highest_filled_level": {"over_the_film's_valence_edge_eV": 2.61, "share_on_the_guest": 0.73}, "atoms_within_3.6_Å_of_the_guest_xyz": "O 0.26 -0.31 3.11; O 0.93 -0.26 -3.03; O 0.89 -2.80 1.64; O -0.59 2.02 -2.66; O -2.73 1.88 0.83; O -2.98 -1.24 1.50"}}}, "+1": {"mean_from_its_crystal_eV": {"r²SCAN": 0.0, "r²SCAN+rVV10": -0.1, "PBEsol": 0.47}, "mean_from_the_free_atom_eV": {"r²SCAN": -1.07, "r²SCAN+rVV10": -1.43, "PBEsol": -0.72, "HSE06": -0.75, "DD-PBE0": -1.11}, "r²SCAN_lowest_sites": {"cell 1": {"from_its_crystal_eV": -0.06, "charge_correction_in_that_eV": 0.18, "film's_bonds_changed": {"broken": {"Ti–O": 2}, "made": {"Ti–O": 4}}, "neighbours_Å": "O 2.07, O 2.21, O 2.33, O 2.37", "guest's_Bader_charge_e": 1.38, "cell's_moment_μB": 1.0, "atoms_within_3.6_Å_of_the_guest_xyz": "O -1.71 -1.12 -0.31; O 1.67 0.73 1.24; O 1.10 -0.65 -1.95; O 0.50 -1.31 1.91; O -1.76 1.77 -1.15; O 0.71 -2.86 -0.61; Si 1.38 -0.24 2.77; Si 0.73 -2.25 -2.06; Si -3.13 -0.98 0.41; Si -2.78 1.98 0.15; Ti 0.57 -3.16 1.22; O -1.88 2.55 1.38; O 1.51 2.04 -2.38; O -1.52 0.09 -3.21; O -3.47 0.60 0.59"}, "cell 2": {"from_its_crystal_eV": 0.07, "charge_correction_in_that_eV": 0.28, "film's_bonds_changed": "none", "neighbours_Å": "O 2.35, O 2.44, O 2.53", "guest's_Bader_charge_e": 0.83, "cell's_moment_μB": 1.0, "guest's_Hirshfeld_moment_μB": 0.68, "highest_filled_level": {"over_the_film's_valence_edge_eV": 1.86, "share_on_the_guest": 0.66}, "atoms_within_3.6_Å_of_the_guest_xyz": "O 0.07 0.90 2.17; O 0.30 2.36 -0.55; O 2.37 -0.27 -0.85; O -1.37 -1.35 2.33; Si -0.78 -0.10 3.15; Si 1.89 2.73 -0.76; O 2.79 2.17 0.45; Si 2.65 0.43 -2.35; O -1.86 2.78 1.27"}}}, "+2": {"mean_from_its_crystal_eV": {"r²SCAN": -0.7, "r²SCAN+rVV10": -0.78, "PBEsol": -0.25}, "mean_from_the_free_atom_eV": {"r²SCAN": -1.77, "r²SCAN+rVV10": -2.11, "PBEsol": -1.44, "HSE06": -1.58, "DD-PBE0": -2.05}, "r²SCAN_lowest_sites": {"cell 1": {"from_its_crystal_eV": -0.79, "charge_correction_in_that_eV": 0.75, "film's_bonds_changed": {"broken": {"Ti–O": 2}, "made": {"Ti–O": 4}}, "neighbours_Å": "O 2.08, O 2.21, O 2.31, O 2.53, O 2.56", "guest's_Bader_charge_e": 1.39, "cell's_moment_μB": 0, "highest_filled_level": {"over_the_film's_valence_edge_eV": -0.71, "share_on_the_guest": 0.02}, "atoms_within_3.6_Å_of_the_guest_xyz": "O -1.62 -1.31 -0.10; O 1.67 0.55 1.33; O 1.11 -0.85 -1.85; O 0.52 -1.50 1.97; O -1.72 1.57 -1.06; O 0.69 -3.06 -0.49; Si 1.40 -0.41 2.86; Si 0.72 -2.44 -1.96; O 1.48 1.84 -2.24; Si -2.76 1.80 0.24; Si -3.08 -1.16 0.53; O -1.85 2.39 1.45; O -1.51 -0.11 -3.10; Ti 0.43 -3.24 1.31; O -3.43 0.42 0.70; Si 2.78 1.80 1.32; Si -1.93 1.39 -2.70"}, "cell 2": {"from_its_crystal_eV": -0.6, "charge_correction_in_that_eV": 0.92, "film's_bonds_changed": {"broken": {"Ti–O": 2}, "made": {"Ti–O": 5}}, "neighbours_Å": "O 2.11, O 2.13, O 2.13", "guest's_Bader_charge_e": 1.44, "cell's_moment_μB": 0, "atoms_within_3.6_Å_of_the_guest_xyz": "O -0.91 1.78 -0.68; O -1.03 -1.78 -0.56; O 1.77 -0.33 1.14; O -1.61 -0.11 -2.47; Si 2.42 0.72 2.23; Ti -2.53 1.30 -1.92; O -3.41 0.67 -0.47; Si -0.69 3.29 -1.18; Si -1.16 -3.37 -0.21"}}}}, "doubts": ["Some of these results are doubtful; see the notes after them."], "notes_on_the_results": {"doubts": ["At charge +1 in cell 1, in r²SCAN, r²SCAN+rVV10, PBEsol and HSE06, an electron lies in the film, away from the guest.", "At charge +1 in cell 1, in DD-PBE0, much of the spin lies in the film, away from the guest.", "At charge +1 in cell 1, the film ends 0.06 eV lower in r²SCAN once the guest is taken out again, and that gain isn't counted.", "At charge +2 in cell 1, the film ends 0.06 eV lower in r²SCAN once the guest is taken out again, and that gain isn't counted."]}, "run_times": ["the guest's starting places, by geometry alone, 2 runs: 11 to 12 s each on 4 vCPUs (AMD EPYC 9755).", "relaxations with a learned potential, and not DFT, 12 runs (109 atoms): 4 to 27 s each on one shared H100.", "relaxations at each charge, in r²SCAN at the searches' cutoff, in our DFT code, 2 runs (109 atoms): 63 s each on one H100.", "relaxations at each charge, in r²SCAN at the searches' cutoff, in our DFT code, 7 runs (109 atoms): 220 to 795 s each on 4 vCPUs (AMD EPYC 9755).", "single points in r²SCAN, then r²SCAN+rVV10, then PBEsol, with the search for lower states, in our DFT code, 8 runs (108 to 109 atoms): 96 to 466 s each on 8 vCPUs (AMD EPYC, AMD EPYC 9755).", "single points in HSE06, then DD-PBE0, with the search for lower states, in our DFT code, 2 runs (108 atoms): 19 to 23 s each on one H200.", "relaxations of the film with the guest taken out, in r²SCAN at the searches' cutoff, in our DFT code, 2 runs (108 atoms): 281 to 515 s each on 4 vCPUs (AMD EPYC 9755).", "single points in r²SCAN, with the search for lower states, in our DFT code, 2 runs (108 atoms): 101 to 306 s each on 8 vCPUs (AMD EPYC 9755).", "single points in HSE06, then DD-PBE0, with the search for lower states, in our DFT code, 6 runs (109 atoms): 23 to 65 s each on one H100.", "the free atom in r²SCAN, in our DFT code (1 atoms): 21 s on 8 vCPUs (AMD EPYC).", "the free atom in r²SCAN+rVV10, in our DFT code (1 atoms): 33 s on 8 vCPUs (AMD EPYC).", "the free atom in PBEsol, in our DFT code (1 atoms): 8 s on 8 vCPUs (AMD EPYC).", "the free atom in HSE06, in our DFT code (1 atoms): 29 s on 8 vCPUs (AMD EPYC).", "the free atom in DD-PBE0, in our DFT code (1 atoms): 56 s on 8 vCPUs (AMD EPYC 9755).", "the guest's own crystal, relaxed in r²SCAN, in our DFT code (2 atoms): 21 s on 8 vCPUs (AMD EPYC).", "the guest's own crystal, relaxed in r²SCAN+rVV10, in our DFT code (2 atoms): 26 s on 8 vCPUs (AMD EPYC).", "the guest's own crystal, relaxed in PBEsol, in our DFT code (2 atoms): 16 s on 8 vCPUs (AMD EPYC)."]}